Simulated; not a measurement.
{"formula": "InTaO4", "space_group": "P2/c", "property": "the gap in a hybrid whose share of exact exchange follows the crystal's screening", "method": {"name": "a dielectric-dependent hybrid, starting from the crystal as relaxed in r²SCAN", "program": "dft", "run_in": "DD-r²SCANH with spin–orbit coupling", "in_general": "DD-r²SCANH is r²SCAN with a share 1/ε∞ of exact exchange at every range. Elements beyond Ni bring spin–orbit coupling, except beside some lanthanides. Zero-point motion, narrowing wide gaps by up to 1 eV, is omitted. Allowing for both, over 39 solids (Riemelmoser et al., 2026, Nat. Commun. 17, 8323) its mean error was 0.1 eV for gaps under 4.5 eV and 0.4 above. HSE06 rivals it only below 2 eV. The DFT code gives the permittivity and the levels, and our own scripts find the band edges among them.", "caveats": ["This hybrid has no fitted number, but its authors chose r²SCAN as its base by agreement with measured band gaps, and this crystal may have been among those compared."]}, "notes": ["The DFT code calculated the crystal as relaxed in r²SCAN, with no atom moved, in the dielectric-dependent hybrid DD-r²SCANH, which here is r²SCAN with 22.2% exact exchange at every range."], "structure": {"cell": {"a": 4.843, "b": 5.799, "c": 5.168, "beta": 91.31}, "sites": [["In", "2e", 0, 0.1772, 0.25], ["Ta", "2f", 0.5, 0.6733, 0.25], ["O", "4g", 0.2404, 0.1202, 0.5994], ["O", "4g", 0.2856, 0.3969, 0.0633]], "relaxed_in": "r²SCAN", "starting_structure": "a measured one from the Crystallography Open Database"}, "values": {"band_gap_by_DD-r²SCANH_in_eV": 6.21, "excess_of_the_least_direct_gap_over_the_band_gap_by_DD-r²SCANH_in_eV": 0.18, "electronic_permittivity_by_r²SCAN": 4.5}, "notes_on_the_results": {"notes": ["That share is the inverse of the electronic permittivity, which by perturbation theory in r²SCAN is 4.50, the mean of the principal values 4.35, 4.45 and 4.69.", "Band gap in DD-r²SCANH, with spin–orbit coupling: 6.21 eV, indirect, from a point near k = (0.33, 0, −0.26) to a point near k = (0.13, 0, 0.45). The least direct gap is 6.39 eV, at a point near k = (0.09, 0, 0.4). Without the coupling the band gap is 6.22 eV. Here k is in the reciprocal axes of the conventional cell."]}, "run_times": {"this_calculation": ["r²SCAN DFPT permittivity and Born charges with their ground state (12 atoms, 72 k-points, 288-point k-mesh for the field's response in a reduced basis, 8×8×8 k-mesh for the sum of the electric susceptibility): 87 s on 16 vCPUs (Intel Xeon).", "r²SCAN-based global hybrid single point with band energies (12 atoms, 36 k-points, bands at 13 k-points): 38 s on 16 vCPUs (AMD EPYC).", "r²SCAN+SOC single point with band energies (12 atoms, 48 k-points, with a search for the band edges over many further k-points): 2.0 min on 16 vCPUs (AMD EPYC).", "r²SCAN-based global hybrid+SOC single point with band energies (12 atoms, 36 k-points, bands at 4 k-points): 3.0 min on 16 vCPUs (Intel Xeon).", "Together these used 1.9 vCPU-hours."]}}